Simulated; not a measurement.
{"formula": "SrY2Si3O10", "space_group": "P2_1/m", "property": "elastic stiffness", "method": {"name": "r²SCAN, from the stresses under strains of about 1% with the atoms relaxed, at 0 K", "program": "dft", "known_error": "In our tests of r²SCAN on semiconductors and insulators without moments, the bulk modulus was typically 6% from the measured one (167 crystals), and the shear modulus 4%, mostly too high (57)."}, "notes": ["The constants are the independent ones, in Voigt's notation, with x along a and y in the plane of a and b.", "The remaining notes are on the crystal's structure and ground state.", "The gap in r²SCAN is typically 20 to 30% too narrow, by our tests."], "caution": "Some of these results are doubtful; see the notes after them.", "structure": {"cell": {"a": 5.432, "b": 11.851, "c": 6.819, "beta": 105.75}, "sites": [["Sr", "2e", 0.2293, 0.25, 0.5149], ["Y", "4f", 0.171, 0.5967, 0.184], ["Si", "2e", 0.4092, 0.25, 0.0275], ["Si", "4f", 0.3005, 0.5596, 0.7028], ["O", "2e", 0.1203, 0.25, 0.878], ["O", "2e", 0.6171, 0.25, 0.8968], ["O", "4f", 0.1156, 0.5465, 0.8548], ["O", "4f", 0.1476, 0.6243, 0.4987], ["O", "4f", 0.4213, 0.0605, 0.6696], ["O", "4f", 0.4465, 0.1396, 0.1791]], "relaxed_in": "r²SCAN", "starting_structure": "a guess, made by putting other elements into a known structure and scaling its cell"}, "values": {"bulk_modulus_GPa": null, "shear_modulus_GPa": null, "young_modulus_GPa": null, "poisson_ratio": null, "elastically_stable": null, "elastic_constants_GPa": {"C11": 168, "C12": 65.9, "C13": 64.8, "C22": 124, "C23": 54.3, "C33": 221, "C44": 30.3, "C55": 55.6, "C66": 19.8, "C15": 8.0, "C25": 21.9, "C35": -12.6, "C46": 24.9}, "density_g_per_cm3": 4.01}, "ground_state": {"method": "r²SCAN", "program": "dft", "energy_above_hull_meV_per_atom": 9, "magnetic_order": "none"}, "notes_on_the_results": {"notes": ["No moduli are given, since a strain in the proportions ε₄ = −0.8, ε₆ = 1 costs too little to tell whether the crystal is mechanically stable.", "The remaining notes are on the crystal's structure and ground state.", "The crystal lies 9 meV per atom above another structure of this formula, a measured one (COD 9016530) in space group P-1."]}, "run_times": {"this_property": ["r²SCAN relaxation in a fixed cell for the elastic constants, 9 runs (32 atoms, 48 k-points): from 12 s (2 steps) to 2.0 min (7 steps) on 16 vCPUs, summing to 6.8 min."]}}